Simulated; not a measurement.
{"formula": "Rb5AuCl4", "space_group": "I4/mmm", "property": "refractive index and optical absorption", "method": {"name": "r²SCAN+rVV10 by independent particles, moved to HSE06's gap, without excitons, local fields, phonons or spin–orbit coupling", "program": "dft", "known_error": "In our tests on 54 crystals with direct gaps over 1.2 eV, it missed the refractive index measured below the gap by 3% on average, while Abbe numbers were about a quarter too high, and absorption near the edge was often only half the measured."}, "notes": ["If p, d or f levels of Au form a band edge, spin–orbit coupling mixes them, which can shrink the spread between polarisations.", "The onsets share the error of HSE06's gap. In our tests on 150 semiconductors to which it gave 1 to 4 eV, HSE06 missed the measured gap by 0.3 eV on average, and was up to about 1 eV too narrow in ionic ones.", "Coordinates of k are in the reciprocal axes of the conventional cell.", "The remaining notes are on the crystal's structure and ground state.", "In our tests on compounds of Rh, Ir, Pd, Pt or Au with oxygen or a halogen, the gap in r²SCAN+rVV10 was typically 30 to 50% narrower than HSE06's, which may itself be too wide."], "caution": "Some of these results are doubtful; see the notes after them.", "structure": {"cell": {"a": 4.672, "c": 33.035}, "sites": [["Rb", "2a", 0, 0, 0], ["Rb", "4e", 0, 0, 0.2001], ["Rb", "4e", 0, 0, 0.3974], ["Au", "2b", 0, 0, 0.5], ["Cl", "4e", 0, 0, 0.1007], ["Cl", "4e", 0, 0, 0.299]], "relaxed_in": "r²SCAN+rVV10", "starting_structure": "a calculated one from the Alexandria database"}, "values": {"refractive_index_at_long_wavelengths": 1.7, "electronic_permittivity": 2.88, "refractive_index_at_589_nm": 1.75, "refractive_index_at_589_nm_by_polarisation": {"across c": 1.77, "along c": 1.73}, "birefringence_at_long_wavelengths": 0.022, "birefringence_at_589_nm": 0.04, "abbe_number": 15, "onset_of_direct_absorption_at_1_per_μm_eV": 3.36, "onset_above_band_gap_eV": 0.0, "onset_of_direct_absorption_at_10_per_μm_eV": 4.48, "direct_absorption_at_589_nm_per_μm": 0, "efficiency_of_an_ideal_solar_cell_0.5_μm_thick_by_direct_absorption_percent": 2.0}, "ground_state": {"method": "r²SCAN+rVV10", "program": "dft", "energy_above_hull_meV_per_atom": 33, "magnetic_order": "none"}, "notes_on_the_results": {"notes": ["Every transition is moved up by 0.25 eV, which makes the least direct gap 3.36 eV, as in HSE06. That is also its band gap.", "The transition across r²SCAN+rVV10's least direct gap, at the zone-boundary point k = (0.5, 0, 0.5), is allowed: its Kane energy 2|p|²/m is 3.74 eV, as a mean over polarisations (5.6 across c and 0.00 along c).", "Some polarisation reaches 1 per μm at 3.36 eV, and at 4.47 eV all of them do, a spread of 1.11 eV. By axis, it is first reached at 3.36 eV across c and 4.47 eV along c.", "Up to 10 eV, the mean ε₂, smoothed by 0.1 eV, has peaks of 3.0 at 5.0 eV, 1.9 at 5.8 eV and 2.7 at 8.5 eV.", "Spin–orbit coupling, which is left out, narrows the least direct gap by 0.07 eV, and may move the onsets by as much."]}, "run_times": {"this_property": ["HSE06 single point with band energies (10 atoms, 25 k-points, bands at 4 k-points): 22 s on 16 vCPUs (Intel Xeon).", "r²SCAN+rVV10 single point with independent-particle optics (10 atoms, 49 k-points, 108 bands, k·p interpolation between the k-points): 45 s on 4 vCPUs (Intel Xeon).", "r²SCAN+rVV10 single point with independent-particle optics (10 atoms, 49 k-points, 1 k-point for the optics, 25 empty bands): 26 s on 4 vCPUs (Intel Xeon).", "Together these used 11 vCPU-minutes."]}}